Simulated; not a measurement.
{"formula": "NiP2", "space_group": "C2/c", "property": "relaxed structure and ground state", "method": {"name": "r²SCAN+rVV10", "program": "dft", "in_general": "The crystal is relaxed with density functional theory in a plane-wave PAW code, using r²SCAN+rVV10, with spin. That is r²SCAN, a meta-GGA functional, with the nonlocal rVV10 term for dispersion forces. DFT starts from a learned potential's guess (PET-MAD or PET-OMat) where that lies near the starting structure, and from the starting structure too where the guess goes far. A few collinear magnetic orders are tried wherever a moment survives, and the relaxation keeps the starting symmetry unless such an order lowers it. All this is at 0 K, for perfectly ordered crystals, without zero-point energy, spin–orbit coupling or a Hubbard U."}, "values": {"volume_Å3_per_atom": 14.51, "density_g_per_cm3": 4.6, "formation_energy_eV_per_atom": -0.421, "cohesive_energy_eV_per_atom": 4.42, "band_gap_eV": 0.44, "least_direct_gap_eV": 0.48, "magnetic_order": "none"}, "structure": {"cell": {"a": 6.413, "b": 5.571, "c": 5.589, "beta": 119.3}, "sites": [["Ni", "4c", 0.25, 0.25, 0], ["P", "8f", 0.1971, 0.1146, 0.3341]], "relaxed_in": "r²SCAN+rVV10", "starting_structure": "a measured one from the Crystallography Open Database", "before_relaxation": {"space_group": "C2/c", "cell": {"a": 6.352, "b": 5.604, "c": 5.621, "beta": 119.62}, "sites": [["Ni", "4c", 0.25, 0.25, 0], ["P", "8f", 0.1995, 0.1153, 0.3361]]}}, "measured": ["Measured at an unlisted temperature: a = 6.352 Å, b = 5.604 Å, c = 5.621 Å and β = 119.62° (Kristallografiya 45, 974, 2000; COD 1526196). The relaxed volume is 0.1% larger. In the measured cell, the relaxed fractional coordinates put every atom within 0.02 Å of its measured place."], "notes_on_the_results": {"notes": ["Relaxed NiP₂: space group C2/c, 6 atoms in the primitive cell, 14.51 Å³ per atom, 4.60 g/cm³", "Neighbours: Ni has 4 P at 2.19 Å [NiP₄ square]. P has 2 Ni at 2.19 Å and 2 P at 2.22 Å. The shortest Ni–Ni distance is 3.05 Å.", "Formation energy: −0.421 eV per atom, from ferromagnetic fcc Ni (space group Fm-3m) and black P (space group Cmce; measured enthalpies start from red P or else from white P, which lies higher).", "Magnetism: no moments survive from a start with parallel spins.", "Band gap (r²SCAN+rVV10): 0.44 eV, indirect, from a point near k = (0.45, 0.22, −0.44) to a point near k = (0.5, 0.01, −0.61). The least direct gap is 0.48 eV, at a point near k = (0.5, 0, −0.6). Here k is in the reciprocal axes of the conventional cell."]}, "run_times": {"this_calculation": ["r²SCAN+rVV10 single point, 3 runs (6 atoms): from 7 s (96 k-points, spin-polarised) to 11 s (480 k-points) on 4 vCPUs (Intel Xeon), summing to 28 s.", "r²SCAN+rVV10 relaxation (6 atoms, 216 k-points, 6 steps): 4 s on 16 vCPUs (AMD EPYC).", "r²SCAN+rVV10 single point with band energies (6 atoms, 240 k-points, bands at 398 k-points): 8 s on 16 vCPUs (AMD EPYC).", "r²SCAN+rVV10 single point with band energies, 3 runs (6 atoms, 240 k-points): from 5 s (bands at 30 k-points) to 9 s (bands at 95 k-points) on 4 vCPUs (Intel Xeon), summing to 22 s.", "Together these used 6.5 vCPU-minutes."]}}